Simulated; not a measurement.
{"formula": "Al", "space_group": "Fm-3m", "property": "electron–phonon coupling and superconductivity", "method": {"name": "Harmonic phonons and their coupling to the electrons by linear response in r²SCAN, without spin–orbit coupling, and then the isotropic Eliashberg equations, with an assumed μ* of 0.13, the conventional value (arXiv:cond-mat/9604124), which we take at the phonons' root mean square energy", "program": "dft", "known_error": "In our tests on 39 superconductors it gave 0.3 to 5.5 times the measured transition temperature, and typically 1.3 times, on 20 its λ was typically 1.5 times the value inferred from experiment, and a few metals that hardly superconduct, or don't, got transitions of up to 12 K."}, "notes": ["The mesh of phonons stands for a supercell 14 Å wide. The electrons' smearing of 0.4 eV, with which the phonons were calculated, can hide a weak charge-density wave.", "A transition temperature of zero means that none was found down to 0.1 K.", "Our own script gets the gap at 0 K, which is Δ and not 2Δ, from the isotropic transition by Mitrović's fit, the coherence length from that gap, and the penetration depth from λ and the plasma energy, as means over directions for a crystal without defects."], "caution": "Some of these results are doubtful; see the notes after them.", "structure": {"cell": {"a": 3.993}, "sites": [["Al", "4a", 0, 0, 0]], "relaxed_in": "r²SCAN", "starting_structure": "a measured one from the Crystallography Open Database"}, "values": {"electron_phonon_coupling_lambda": 0.38, "most_strongly_coupled_share_of_the_zone_that_gives_half_of_lambda_percent": 39, "superconducting_temperature_K": 0.32, "superconducting_temperature_at_other_mu_star_K": {"0.10": 0.86, "0.16": 0}, "superconducting_temperature_anisotropic_K": 0.36, "superconducting_temperature_by_mcmillans_formula_K": 0.38, "superconducting_temperature_by_allen_and_dynes_formula_K": 0.38, "superconducting_gap_meV": 0.049, "london_penetration_depth_nm": 19, "coherence_length_nm": 4900, "sommerfeld_coefficient_with_phonon_enhancement_mJ_per_K2_per_mol_of_formula_units": 1.2, "states_of_both_spins_at_fermi_level_per_eV_per_atom": 0.38, "plasma_energy_eV": 12.4, "root_mean_square_fermi_speed_1e6_m_per_s": 1.57, "coupling_weighted_logarithmic_mean_phonon_energy_meV": 27, "coupling_weighted_root_mean_square_phonon_energy_meV": 31, "lambda_times_mean_square_phonon_energy_meV2": 360, "phonon_energy_below_which_half_of_lambda_lies_meV": 30, "highest_phonon_energy_meV": 43}, "measured": ["The measured resistivity is 2.66 μΩ cm, extrapolated to zero copper from dilute Al–Cu alloys, at room temperature, by eddy-current measurement, on castings (Chao and Karnesky, arXiv:1601.02279, 2016).", "The measured electron–phonon coupling is 0.42, by superconducting tunnelling (quoted by Savrasov and Savrasov, arXiv:cond-mat/9604124, 1996).", "The measured superconducting critical temperature is 1.2 K (quoted by Xing et al., arXiv:1310.7405, 2013).", "The measured Sommerfeld coefficient is 1.35 mJ/K² per mole of formula units, from the low-temperature heat capacity (quoted by Khuntia et al., arXiv:1809.08096, 2018).", "A measured resistivity includes scattering by defects, and in a magnet by spins.", "The coupling isn't measured directly. It is fitted to a tunnelling spectrum, or worked out from the critical temperature with an assumed Coulomb repulsion.", "A measured coefficient includes the enhancement of the electrons' mass by phonons and by spin fluctuations.", "Measured: Sommerfeld coefficient 1.35 mJ/(K²·mol of atoms) (face-centered cubic).", "Measured: electron–phonon coupling constant 0.4.", "Measured: electron–phonon coupling constant 0.39 (crystalline state).", "Measured: electron–phonon coupling constant 0.38 (by McMillan's formula).", "Measured: plasma energy 14.8 eV.", "Measured: plasma energy 14.76 eV (Drude parameter).", "Measured: plasma energy 15.2 eV (from fit of measured dielectric function to free-electron model, optical).", "Measured: superconducting temperature 1.19 K (fcc).", "Measured: superconducting temperature 1.19 K (zero field).", "Measured: superconducting temperature 1.14 K (fcc)."], "ground_state": {"method": "r²SCAN", "program": "dft", "energy_above_hull_meV_per_atom": 0, "magnetic_order": "none"}, "notes_on_the_results": {"notes": ["The anisotropic transition temperature is from equations that let the gap vary over the Fermi surface, and follow the density of states away from the Fermi level. At a quarter of that temperature, the middle 90% of the states at the Fermi level have gaps of 0.044 to 0.066 meV, a spread of 40% of their mean. With a transition under 1 K, that spread is unsure, and isn't among the values.", "With an eighth of the points on the mesh for the Fermi surface, λ comes out 6% lower, and the transition 0.1 K lower. That is usually mostly the coarser mesh's own error, and no error bar. The full mesh's density of states is within 3% of the converged one. The phonons' own mesh wasn't refined. The phonons were calculated directly at none of the wavevectors that would double the primitive cell, so an instability there could be missed.", "The remaining notes are on the crystal's structure and ground state.", "Learned potentials relaxed some other structures of this formula and put them higher, and DFT didn't calculate them, so one may still be lower."]}, "run_times": {"this_property": ["r²SCAN single point (1 atom, 8×8×8 k-mesh): 1 s on 4 vCPUs (Intel Xeon).", "r²SCAN relaxation, 2 runs (1 atom, 3 steps): 3 s (18×18×18 k-mesh) and 5 s (23×23×23 k-mesh) on 4 vCPUs (Intel Xeon).", "r²SCAN DFPT electron–phonon coupling with its ground state, Boltzmann resistivity and Eliashberg equations (1 atom, 15×15×15 k-mesh, 5×5×5 q-mesh, 42×42×42 fine k- and q-mesh): 4.0 min on 16 vCPUs (Intel Xeon).", "Together these used 65 vCPU-minutes."]}}